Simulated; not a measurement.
{"material": "amorphous SiO₂/largely crystalline HfO₂ with an oxide layer of 75% Ba and 25% Eu", "family": "dipole layers between amorphous silica and largely crystalline hafnia", "design": {"dopant": "Eu", "codopant": "Ba", "share": 75}, "added_cations_1e14_per_cm2": {"Ba": 5.44, "Eu": 1.81}, "method": "Learned potentials made this structure. NEP89 quenched the two films, and PET-MAD relaxed them, and then, with every mass set to 25 u, melted the middle of the stack at 5000 K, held it at 3200 K for 4.5 ps, cooled it to 1400 K in 9 ps and then to 100 K, and relaxed it. r²SCAN in VASP at 420 eV (PAW, Γ point, dipole correction) then relaxed it for up to 12 steps, towards 0.12 eV/Å. Atoms tagged 0 stayed where the potentials put them, and those tagged 2 moved as one body. A threshold shift is the vacuum step of a blank, which is the same stack with a layer of HfO₂, less this stack's. The learned potential is poor for open 4f shells, so it melted Y in place of Eu, and only the DFT relaxation tells the two apart. There Eu is trivalent, with its 4f electrons held in the core, so their levels are left out of the gap. Our DFT code has no PAW file of Eu, Gd or Yb with 4f in the core, so VASP calculated these cells. The undoped ones are our DFT code's.", "check_against_measurements": "This method missed its check: for six elements, differences between mean shifts were 0.32 V off, where 0.25 was allowed and predicting no change gives 0.44. That supports a large change's direction, and not its size. The other quantities are unchecked. No measured shift was compared for Ba. No measured shift was compared for Eu.", "limits": "There is no silicon channel, gate metal or fixed charge, and the layer was put at the interface by hand. The potentials have no explicit long-range electrostatics. PET-MAD's energies favour large dipoles more than r²SCAN's do, so it probably exaggerates differences between layers. The slab's free faces can set its gap. The melt's height is fixed by an assumed volume for each oxide, which the added thickness mostly repeats.", "note": "This is one small glass. Its step scatters from glass to glass by 0.6 to 1.2 V, depending on the layer, so only the mean of many is a prediction. A state's shares are of its weight inside VASP's PAW spheres, and another division would give other shares.", "zero_of_the_shifts": "The blank only adds HfO₂ to HfO₂, which should shift nothing, yet its vacuum step lies 0.26 ± 0.05 V from that of the stack with no layer, for an unknown cause. So the zero of these shifts is unsure by about that much, and those from the blank were mostly more negative than the measured ones.", "threshold_shift_of_all_cells_V": {"mean": -1.198, "standard_error": 0.086, "cells": 127, "mean_from_the_stack_with_no_layer": -0.934}, "r2SCAN": {"vacuum_step_hafnia_less_silica_eV": -1.52, "slab_gap_eV": 3.681, "highest_filled_state_shares": {"O": 0.98, "Si": 0.01, "Hf": 0.0, "Ba": 0.01, "Eu": 0.0}, "lowest_empty_state_shares": {"O": 0.19, "Si": 0.0, "Hf": 0.72, "Ba": 0.05, "Eu": 0.03}, "threshold_shift_V": -0.17, "largest_force_left_eV_per_angstrom": 0.123, "dopants": {"Ba": {"effective_coordination_number": 5.46, "oxygen_bond_angstrom": 2.714, "share_of_its_oxygens_on_Si": 0.46, "share_of_its_oxygens_on_Hf": 0.54}, "Eu": {"effective_coordination_number": 5.82, "oxygen_bond_angstrom": 2.34, "share_of_its_oxygens_on_Si": 0.23, "share_of_its_oxygens_on_Hf": 0.77}}, "Si_O_Si_bridges": 45, "oxygens_on_one_Si": 6, "O_O_bonds": 0}, "structure_from_the_learned_potentials": {"cell_angstrom": [10.5, 10.5, 30.0], "elements": "O O O O O O O O O Si O O Si Si O Si Si Si O O O O O O O Si O O O O O Si O O O O O O O O O O Si Si Si O Si O O O Si O O O Si Si O O Si Si Si O Si O Si Si O O Si O Si Si O Hf O O O O O O O Hf Hf O O O Hf Hf O Hf O O O Hf Hf O Hf O O O Hf O O O O O O Hf O O O O Hf O O Hf O Hf Hf O O O O Hf O Hf O O O O O Hf O Hf Hf O Hf Hf O Hf O Hf O O O Ba Ba Ba O O O O O Eu Eu O Ba Ba Ba O O", "tags": "10010001001010111010110111011000110111100011001000000010111011111011000022212112122111212112221111111212121121222111112212211211122222122122212211111111111111111", "positions_angstrom": [[2.314, 2.529, 10.323], [7.977, 2.748, 7.042], [0.426, 9.484, 7.624], [5.29, 10.084, 13.638], [2.584, 2.646, 5.914], [4.185, 0.449, 6.376], [9.515, 9.741, 5.438], [1.53, 5.705, 9.98], [2.039, 4.202, 7.941], [7.746, 1.691, 8.237], [0.064, 9.677, 12.363], [6.371, 1.012, 7.781], [2.599, 1.094, 9.609], [0.568, 9.525, 5.998], [4.044, 2.527, 19.806], [5.35, 5.205, 9.91], [1.378, 5.695, 11.547], [9.56, 9.828, 8.412], [6.552, 10.149, 10.234], [1.297, 8.131, 5.5], [8.692, 6.207, 10.2], [4.139, 0.656, 9.792], [8.597, 4.931, 5.8], [8.5, 8.091, 12.034], [7.591, 2.059, 9.825], [2.024, 2.771, 11.892], [0.085, 3.268, 6.412], [8.451, 5.446, 12.759], [5.777, 6.325, 10.917], [8.351, 9.051, 7.656], [9.152, 0.88, 8.242], [5.559, 10.349, 7.034], [5.65, 3.599, 13.48], [2.673, 6.289, 12.26], [2.138, 6.81, 7.676], [1.672, 0.027, 10.426], [9.545, 9.412, 9.968], [6.0, 1.71, 11.85], [1.216, 4.155, 12.14], [9.245, 4.48, 8.384], [2.243, 1.184, 8.067], [7.773, 6.522, 7.752], [8.996, 6.515, 11.74], [4.153, 9.333, 12.822], [9.147, 3.828, 6.876], [1.614, 5.299, 5.618], [5.053, 3.035, 12.114], [8.038, 7.598, 5.415], [1.598, 0.23, 5.665], [6.657, 4.666, 9.011], [1.607, 3.85, 6.422], [4.051, 5.562, 8.934], [10.165, 6.702, 6.78], [6.602, 9.758, 5.894], [7.102, 0.984, 10.922], [1.216, 6.734, 6.341], [1.094, 1.585, 12.471], [2.675, 10.044, 12.838], [5.023, 9.776, 9.852], [2.69, 1.112, 6.497], [2.844, 6.664, 13.833], [3.481, 2.698, 12.663], [9.183, 9.477, 11.536], [4.451, 9.012, 11.197], [1.385, 0.03, 12.034], [8.066, 5.465, 8.932], [4.873, 3.845, 10.761], [8.292, 0.348, 11.886], [8.619, 6.443, 6.379], [5.19, 9.317, 8.265], [2.451, 5.576, 8.689], [8.099, 9.102, 6.045], [5.553, 3.968, 22.768], [4.083, 7.469, 24.155], [2.788, 2.222, 24.53], [3.867, 5.535, 20.052], [5.23, 9.219, 24.581], [6.702, 5.874, 20.911], [7.872, 6.21, 15.439], [8.083, 3.97, 22.578], [6.811, 2.38, 20.981], [6.67, 5.719, 23.059], [1.419, 2.222, 23.055], [5.012, 10.441, 19.885], [8.527, 3.237, 16.282], [1.926, 9.287, 20.834], [1.42, 9.221, 23.053], [8.712, 1.68, 17.572], [10.481, 2.219, 24.582], [3.288, 0.644, 20.455], [3.523, 3.904, 17.385], [2.789, 9.224, 24.528], [2.787, 5.725, 24.529], [4.083, 0.469, 24.158], [7.794, 4.124, 20.434], [5.927, 3.5, 16.214], [10.464, 5.195, 19.083], [9.323, 5.649, 17.56], [9.163, 3.463, 19.204], [1.438, 3.786, 18.818], [5.583, 6.396, 19.157], [2.833, 7.471, 22.571], [4.046, 7.816, 19.022], [5.228, 5.718, 24.581], [7.055, 9.182, 21.01], [8.038, 5.722, 24.534], [1.684, 2.073, 20.962], [5.166, 2.87, 17.976], [0.303, 3.971, 22.769], [7.202, 7.61, 18.815], [0.304, 7.471, 22.768], [10.482, 9.22, 24.581], [9.334, 7.47, 24.161], [6.58, 1.402, 18.297], [0.188, 1.328, 17.693], [2.695, 3.921, 20.442], [1.265, 6.858, 18.763], [8.328, 7.657, 20.465], [4.082, 3.968, 24.159], [8.083, 0.47, 22.576], [9.196, 5.75, 20.509], [8.04, 2.222, 24.536], [8.085, 7.469, 22.576], [2.042, 2.285, 17.412], [1.46, 5.588, 20.95], [6.671, 2.221, 23.061], [2.35, 0.484, 18.746], [9.769, 8.672, 19.655], [5.62, 6.137, 17.215], [2.833, 0.471, 22.572], [5.555, 0.471, 22.768], [9.336, 0.469, 24.159], [0.304, 0.47, 22.764], [1.418, 5.722, 23.055], [2.504, 7.322, 20.254], [5.23, 2.219, 24.585], [6.671, 9.22, 23.058], [6.938, 0.548, 20.234], [5.557, 7.469, 22.767], [9.333, 3.97, 24.162], [8.039, 9.223, 24.533], [7.406, 4.941, 16.78], [2.831, 3.971, 22.574], [10.48, 5.721, 24.583], [1.762, 2.978, 15.613], [9.068, 8.197, 16.91], [5.012, 9.77, 17.405], [6.157, 6.371, 13.382], [8.736, 0.686, 19.444], [3.87, 7.954, 13.716], [3.982, 1.538, 16.799], [8.205, 0.179, 16.394], [6.498, 4.348, 18.819], [0.289, 0.125, 19.717], [3.941, 3.401, 15.066], [1.535, 6.815, 14.734], [2.952, 6.278, 16.939], [7.067, 1.312, 14.39], [10.169, 4.773, 14.616], [3.748, 5.494, 14.529], [0.116, 6.567, 11.98]]}, "structure_after_r2SCAN": {"cell_angstrom": [10.5, 10.5, 30.0], "elements": "O O O O O O O O O Si O O Si Si O Si Si Si O O O O O O O Si O O O O O Si O O O O O O O O O O Si Si Si O Si O O O Si O O O Si Si O O Si Si Si O Si O Si Si O O Si O Si Si O Hf O O O O O O O Hf Hf O O O Hf Hf O Hf O O O Hf Hf O Hf O O O Hf O O O O O O Hf O O O O Hf O O Hf O Hf Hf O O O O Hf O Hf O O O O O Hf O Hf Hf O Hf Hf O Hf O Hf O O O Ba Ba Ba O O O O O Eu Eu O Ba Ba Ba O O", "tags": "10010001001010111010110111011000110111100011001000000010111011111011000022212112122111212112221111111212121121222111112212211211122222122122212211111111111111111", "positions_angstrom": [[2.365, 2.605, 10.33], [7.977, 2.748, 7.042], [0.426, 9.484, 7.624], [5.336, 10.369, 13.614], [2.584, 2.646, 5.914], [4.185, 0.449, 6.376], [9.515, 9.741, 5.438], [1.567, 5.723, 10.003], [2.039, 4.202, 7.941], [7.746, 1.691, 8.237], [0.09, 9.766, 12.383], [6.371, 1.012, 7.781], [2.615, 1.161, 9.61], [0.568, 9.525, 5.998], [4.036, 3.168, 19.895], [5.365, 5.269, 9.894], [1.439, 5.811, 11.574], [9.56, 9.828, 8.412], [6.567, 10.224, 10.22], [1.297, 8.131, 5.5], [8.692, 6.197, 10.207], [4.159, 0.717, 9.767], [8.597, 4.931, 5.8], [8.53, 8.142, 12.022], [7.617, 2.107, 9.811], [2.084, 2.862, 11.903], [0.085, 3.268, 6.412], [8.436, 5.525, 12.796], [5.826, 6.446, 10.826], [8.351, 9.051, 7.656], [9.152, 0.88, 8.242], [5.559, 10.349, 7.034], [5.689, 3.715, 13.504], [2.662, 6.589, 12.25], [2.138, 6.81, 7.676], [1.672, 0.114, 10.433], [9.576, 9.433, 9.973], [6.065, 1.834, 11.844], [1.394, 4.292, 12.217], [9.245, 4.48, 8.384], [2.243, 1.184, 8.067], [7.773, 6.522, 7.752], [8.995, 6.554, 11.736], [4.209, 9.56, 12.835], [9.147, 3.828, 6.876], [1.614, 5.299, 5.618], [5.088, 3.12, 12.145], [8.038, 7.598, 5.415], [1.598, 0.23, 5.665], [6.657, 4.666, 9.011], [1.607, 3.85, 6.422], [4.051, 5.562, 8.934], [10.165, 6.702, 6.78], [6.602, 9.758, 5.894], [7.127, 1.046, 10.922], [1.216, 6.734, 6.341], [1.084, 1.71, 12.452], [2.711, 10.232, 12.84], [5.04, 9.835, 9.846], [2.69, 1.112, 6.497], [2.86, 6.958, 13.826], [3.535, 2.734, 12.678], [9.216, 9.531, 11.538], [4.49, 9.136, 11.232], [1.394, 0.15, 12.039], [8.066, 5.465, 8.932], [4.883, 3.979, 10.83], [8.316, 0.399, 11.876], [8.619, 6.443, 6.379], [5.19, 9.317, 8.265], [2.451, 5.576, 8.689], [8.099, 9.102, 6.045], [5.616, 4.636, 22.855], [4.147, 8.137, 24.242], [2.851, 2.89, 24.617], [3.878, 6.162, 20.117], [5.293, 9.886, 24.668], [6.719, 6.538, 20.999], [7.871, 6.67, 15.438], [8.146, 4.638, 22.665], [6.861, 3.043, 21.088], [6.733, 6.386, 23.146], [1.482, 2.889, 23.142], [4.994, 11.082, 20.005], [8.518, 3.787, 16.412], [1.967, 9.912, 20.942], [1.484, 9.888, 23.14], [8.672, 2.246, 17.694], [10.544, 2.886, 24.669], [3.282, 1.29, 20.549], [3.486, 4.444, 17.451], [2.852, 9.891, 24.615], [2.85, 6.392, 24.616], [4.146, 1.136, 24.245], [7.813, 4.781, 20.534], [5.919, 4.101, 16.318], [10.469, 5.815, 19.169], [9.322, 6.235, 17.646], [9.188, 4.085, 19.35], [1.443, 4.413, 18.917], [5.595, 7.004, 19.238], [2.897, 8.138, 22.658], [4.071, 8.431, 19.105], [5.291, 6.386, 24.668], [7.086, 9.847, 21.107], [8.101, 6.389, 24.622], [1.718, 2.738, 21.072], [5.16, 3.498, 18.076], [0.366, 4.639, 22.856], [7.183, 8.258, 18.896], [0.368, 8.139, 22.855], [10.545, 9.888, 24.668], [9.397, 8.138, 24.248], [6.557, 2.035, 18.426], [0.144, 1.961, 17.857], [2.7, 4.573, 20.53], [1.312, 7.454, 18.804], [8.301, 8.295, 20.553], [4.145, 4.636, 24.246], [8.147, 1.138, 22.663], [9.197, 6.41, 20.559], [8.103, 2.89, 24.623], [8.148, 8.137, 22.664], [2.035, 2.842, 17.563], [1.487, 6.239, 21.037], [6.734, 2.888, 23.148], [2.337, 1.1, 18.853], [9.761, 9.263, 19.746], [5.636, 6.731, 17.304], [2.896, 1.138, 22.659], [5.618, 1.138, 22.856], [9.399, 1.136, 24.246], [0.368, 1.138, 22.852], [1.482, 6.39, 23.142], [2.518, 7.949, 20.299], [5.293, 2.887, 24.672], [6.734, 9.888, 23.145], [6.898, 1.21, 20.356], [5.62, 8.137, 22.854], [9.396, 4.637, 24.249], [8.102, 9.89, 24.62], [7.399, 5.503, 16.852], [2.894, 4.638, 22.661], [10.544, 6.388, 24.67], [1.726, 3.329, 15.715], [9.123, 8.763, 17.016], [5.098, 10.342, 17.546], [6.146, 6.512, 13.336], [8.667, 1.274, 19.541], [3.941, 8.198, 13.741], [4.008, 2.09, 16.961], [8.187, 0.726, 16.536], [6.507, 4.967, 18.922], [0.254, 0.794, 19.924], [3.937, 3.68, 15.126], [1.557, 7.17, 14.726], [3.02, 6.836, 16.949], [7.216, 1.632, 14.359], [10.178, 5.175, 14.738], [3.739, 5.779, 14.526], [0.111, 6.598, 11.977]]}, "run_times": ["melt and quench of 2 cells with the learned potential PET-MAD, 64 runs (161 atoms): 1,944 to 5,264 s each on 4 vCPUs (AMD EPYC, Intel Xeon).", "r²SCAN relaxation in VASP, 128 runs (161 atoms): 1,142 to 6,429 s each on 16 vCPUs (AMD EPYC, Intel Xeon).", "HSE06 single point in VASP, 4 runs (161 atoms): 1,401 to 2,580 s each on 16 vCPUs (AMD EPYC)."]}